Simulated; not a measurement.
{"property": "XPS core-level shifts at a defect", "host": "bixbyite Y₂O₃", "formula": "Y2O3", "space_group": "Ia-3", "defect": "Hf on a site of Y next to an interstitial O", "symbol": "Hf_Y–O_i(+1)", "charge": 1, "series": ["Core-level shifts of Hf in bixbyite Y₂O₃", "Core-level shifts of the host's atoms around a guest on a site of Y next to an interstitial O in bixbyite Y₂O₃"], "method": "Every value is calculated by DFT, and not measured, in the plane-wave PAW program VASP 6.6.1. The cell has 160 sites, on a lattice from r²SCAN in our DFT code, with one mean-value k-point, a cutoff of 410 eV and the PAW files Hf_sv_GW, O and Y_sv. The start is the lowest state of this charge in an earlier search of many sites, shapes and spins, in r²SCAN and HSE06. Its relaxation is in the meta-GGA r²SCAN, as a closed shell. That state's bonds, charges and core levels are used to choose at most three atoms, within 5.5 Å of the defect. On that structure, r²SCAN, the screened hybrid HSE06 and the GGA PBEsol give each one's binding energy as the difference of two total energies (ΔSCF), without and with a whole core hole. Its electron leaves the cell, the valence electrons relax, and the atoms and the other core electrons are held. The hole has no spin, and there is no spin–orbit coupling. Such an energy holds a constant of the PAW file, so only its shift is given, from a reference in the same supercell. Our own code aligns each cell with the perfect one by its far atoms' core levels, and takes out the potential of a charged defect's images, as Kumagai and Oba's point charges (Phys. Rev. B 89, 195205) in the crystal's calculated static permittivity. Bader charges are from critic2, with the smooth valence density summed in the whole density's basins, so they can differ from all-electron ones. The warm-ups start from neutral atoms' density, which in a charged cell draws a harmless warning from VASP's mixer (BRMIX).", "definitions": "A positive shift is to a higher binding energy. It's that between two peaks of one sample, with one Fermi level, in the limit of few defects. A defect that moves the Fermi level also moves all the peaks together, which isn't counted. A charged defect's own potential is counted, with no screening by free carriers or by a nearby defect of the other sign. The initial-state part is from the Kohn–Sham core level in the ground state, and the screening part is the rest, which is negative where the electrons screen the hole better than at the reference. The final state is the one that an SCF with a closed shell reached, and there are no satellites, widths or intensities. Few atoms lie beside a dilute defect, so a shift doesn't show that its peak could be seen. A small v is a vacancy.", "lab_check": "This method missed its lab check, whose mark was a mean miss of 25%. On 36 shifts of a host's atom with one or two known bonds changed, r²SCAN's mean miss was 0.63 eV, or 56% of the measured shifts' mean size (59% in HSE06 and 52% in PBEsol). Of the 34 that were measured at 0.3 eV or more, it gave 33 the right sign and 1 almost no shift, but it gave the smaller shift of Si–H in silicon the wrong sign. All are lines of O, C, Si, Ge or As, so no metal's line was checked, and none was measured at a lone defect in a bulk crystal. They are of the same bond at a surface, at an interface or in a film, where its strain, screening and charge differ. Our shift was too large in 13 of the 14 where our defect was charged (mostly O–H), and too small in 15 of the 22 where it was neutral. On 6 shifts between two forms of a guest, mostly in heavily doped or implanted samples, r²SCAN's mean miss was 2.55 eV (89%), with every sign right. Most of that miss is from two shifts in SiO₂ between forms of opposite charge, which it made about 2.5 times too large.", "known_error": "In our tests in r²SCAN, a cell about twice as large moved 35 shifts at 16 charged defects by a mean 0.02 eV (1.5% of their mean size) and at most 0.08, and 12 shifts at 6 neutral ones by a mean 0.04 eV (6%) and at most 0.15, at a deep defect in silicon. A cutoff of 600 eV with harder PAW files for the light elements moved 20 shifts by a mean 0.01 eV (0.7%). Like atoms' core levels in the perfect cells differ by up to 0.04 eV, and mostly by under 0.01, so a shift of under 0.1 eV means little. Searching 61 defects again, with three times the random moves, found a lower state at 7 of their 183 stable charges (4%).", "notes": ["In our tests on a few gas molecules, this PAW file for Hf, with its frozen core, made Hf 4f shifts from the HfO₂ molecule's line about 0.3 eV (19%) larger than all-electron ΔSCF's in PySCF."], "lines": [{"line": "Hf 4f", "atom": "Hf2", "which": "the defect's own Hf", "neighbours_in_r²SCAN": "7 O at 2.10 to 2.19 Å", "Bader_charge_in_r²SCAN_e": 2.6, "against": "the line of Hf_Y(+1) in the same crystal", "shift_eV": {"r²SCAN": -0.1, "HSE06": -0.1, "PBEsol": -0.12}, "agreement_between_methods": "The three methods don't settle the sign, as at least one is within 0.1 eV of zero. They span 0.02 eV, or 19% of their mean size.", "parts_in_r²SCAN_eV": {"initial_state": -0.09, "screening": -0.01}, "alignment_and_images_included_in_r²SCAN_eV": 0.03, "reference_sites_in_r²SCAN": [{"neighbours": "6 O at 2.09 to 2.19 Å", "Bader_charge_e": 2.6}]}, {"line": "O 1s", "atom": "O1", "which": "part of the defect itself, on no site of O's own or sharing one", "neighbours_in_r²SCAN": "1 O at 1.49 Å, 1 Hf at 2.13 Å and 2 Y at 2.28 to 2.45 Å", "Bader_charge_in_r²SCAN_e": -0.74, "against": "the line of O in the perfect crystal", "shift_eV": {"r²SCAN": 3.23, "HSE06": 3.42, "PBEsol": 3.08}, "agreement_between_methods": "The three methods agree on the sign. They span 0.34 eV, or 10% of their mean size.", "parts_in_r²SCAN_eV": {"initial_state": 3.03, "screening": 0.2}, "alignment_and_images_included_in_r²SCAN_eV": 0.29, "reference_sites_in_r²SCAN": [{"neighbours": "4 Y at 2.25 to 2.33 Å", "Bader_charge_e": -1.47}]}, {"line": "Y 3d", "atom": "Y10", "which": "the Y whose bonds the defect changes most, or one of several such, which is on or near a site of its own, 2.5 Å from the nearest part of the defect", "neighbours_in_r²SCAN": "7 O at 2.24 to 2.51 Å", "Bader_charge_in_r²SCAN_e": 2.22, "against": "the line of Y on the same kind of site in the perfect crystal", "shift_eV": {"r²SCAN": 0.6, "HSE06": 0.63, "PBEsol": 0.55}, "shift_from_the_mean_line_of_all_its_sites_eV": {"r²SCAN": 0.57, "HSE06": 0.6, "PBEsol": 0.53}, "agreement_between_methods": "The three methods agree on the sign. They span 0.08 eV, or 13% of their mean size.", "parts_in_r²SCAN_eV": {"initial_state": 0.62, "screening": -0.02}, "alignment_and_images_included_in_r²SCAN_eV": 0.29, "reference_sites_in_r²SCAN": [{"share": 0.25, "neighbours": "6 O at 2.28 Å", "Bader_charge_e": 2.21, "shift_from_the_mean_eV": 0.08}, {"is_this_atom's": true, "share": 0.75, "neighbours": "6 O at 2.25 to 2.33 Å", "Bader_charge_e": 2.2, "shift_from_the_mean_eV": -0.03}]}], "structure_in_r²SCAN": {"shape": "One Hf lies on a 6-fold site of Y, with 7 O at 2.10 to 2.19 Å. One O lies 0.86 Å from a 4-fold site of O, with 1 O at 1.49 Å, 1 Hf at 2.13 Å and 2 Y at 2.28 to 2.45 Å. Those two atoms are 2.13 Å apart. Of the host's other atoms, these have drawn apart: Y–O from 2.28 to 3.24 Å. The site of Y that holds Hf is of kind 2 of 2, which has 6 O at 2.25 to 2.33 Å in the perfect crystal.", "largest_force_eV_per_Å": 0.03, "triplet_above_the_closed_shell_at_this_structure_and_k_point_eV": 3.75, "nearest_and_most_shifted_atoms": {"columns": "atom, x, y and z (Å from the defect's middle), Bader charge (e), and initial-state shift (eV; Hf 4f, O 1s and Y 3d) from its own site in the perfect crystal, or for one of the defect's own atoms from its reference", "rows": ["O1 -0.190 -0.764 0.718 -0.74 +3.03", "Hf2 0.190 0.764 -0.717 +2.60 -0.09", "O3 -1.284 0.238 0.793 -0.77 +2.91", "O4 1.540 1.925 -1.840 -1.43 +0.68", "O5 1.094 1.775 0.892 -1.43 +0.57", "O6 -1.170 2.259 -1.366 -1.43 +0.49", "O7 1.497 -0.784 -1.389 -1.43 +0.46", "O8 -1.232 -0.472 -1.843 -1.44 +0.43", "Y9 0.155 -2.081 2.546 +2.21 +0.23", "Y10 -2.156 -1.886 -0.220 +2.22 +0.62", "O11 1.508 -3.018 0.956 -1.45 +0.23", "O12 -1.401 -3.289 1.397 -1.46 +0.25", "O13 -1.296 -0.903 3.830 -1.47 +0.39", "O14 1.608 -0.612 3.496 -1.46 +0.23", "Y15 -2.697 0.432 2.556 +2.20 +0.23", "Y16 0.113 3.380 -2.912 +2.21 +0.24"]}, "references": {"Hf_Y(+1)": "One Hf lies on a 6-fold site of Y, with 6 O at 2.09 to 2.19 Å. The site of Y that holds Hf is of kind 2 of 2, which has 6 O at 2.25 to 2.33 Å in the perfect crystal."}, "primitive_cell_Å": ["5.3045 5.3045 5.3045", "5.3045 -5.3045 -5.3045", "-5.3045 5.3045 -5.3045"], "supercell_matrix": [[-1, 1, 0], [0, -1, 1], [1, 2, 1]], "nearest_image_Å": 15}, "run_times": ["r²SCAN relaxation in VASP, with core levels and a triplet's single point, 2 runs (160 to 161 atoms): 1,700 to 2,427 s each on 16 vCPUs (AMD EPYC).", "r²SCAN relaxation of the perfect cell in VASP, with core levels and Bader charges (160 atoms): 566 s on 16 vCPUs (AMD EPYC).", "r²SCAN single point in VASP, and its Bader charges in critic2, 3 runs (160 to 161 atoms): 401 to 779 s each on 16 vCPUs (AMD EPYC).", "r²SCAN single points without a core hole and with each, in VASP, from a semilocal warm-up, 4 runs (160 to 161 atoms): 897 to 3,636 s each on 16 vCPUs (AMD EPYC, Intel Xeon).", "HSE06 single point without a core hole, in VASP, from a semilocal warm-up, 3 runs (160 to 161 atoms): 3,757 to 4,166 s each on 16 vCPUs (AMD EPYC, Intel Xeon).", "HSE06 single point with a core hole, in VASP, from a semilocal warm-up, 7 runs (160 to 161 atoms): 2,406 to 4,084 s each on 16 vCPUs (AMD EPYC, Intel Xeon).", "PBEsol single points without a core hole and with each, in VASP, from a semilocal warm-up, 4 runs (160 to 161 atoms): 484 to 1,926 s each on 16 vCPUs (AMD EPYC).", "PBEsol single point without a core hole, in VASP, from a semilocal warm-up (160 atoms): 256 s on 16 vCPUs (AMD EPYC)."]}